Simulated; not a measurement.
{"series": "Binding of C₆H₄O₂²⁻, to give M(III) with 1 × catecholate, at a net charge of +1", "what_changes": "the element M", "about": "These values are gathered from the members' own records, and the series may have further members that aren't given here. A pair of members is compared in the methods that have both. The methods disagree on it if two put it in opposite orders, each by more than any stated margin, and it's otherwise too close to tell if one is within that margin. Signs are counted likewise. A percentage is null where the mean size is within the margin. Agreement between methods doesn't show that they're right.", "quantities": [{"quantity": "log₁₀ K of binding, with 12 outer waters", "methods_and_checks": ["Single points in def2-TZVPD and SMD water, with any CCSD(T) in a local approximation (DLPNO) and near its basis limit, on B3LYP-D4's structures and vibrations of the lowest forms that a learned potential proposed, at 25 °C. Any CCSD(T) has ωB97M-V's outer waters. All methods share their arrangements, which scatter by about 6 kJ/mol a solute, so small differences between members may be chance. Against 553 binding constants that were measured, or follow from measured constants, ωB97M-V's values with 12 outer waters were 2.5 powers of ten off on average (50% of their mean size), with a mean error of +1.8. The other methods' average misses were: PBE0-D3(BJ) 3.3, r²SCAN-D4 2.9, CCSD(T) 2.5 (on 131). Between like-charged cases that differ only in the ion or the ligand, the 2741 changes were off by 67% of their measured mean size, and 92% of the 1754 of a power of ten or more had the right sign. Within one oxidation state, the 2708 changes were off by 67% of their measured mean size, and 92% of the 1736 of a power of ten or more had the right sign. The check of ωB97M-V, whose marks were 2 powers of ten, 50% and 85%, was missed."], "members": [{"member": "Al", "note": "[Al(H₂O)₆]³⁺ + C₆H₄O₂²⁻ ⇌ [Al(C₆H₄O₂)(H₂O)₄]⁺ + 2 H₂O.", "ωB97M-V": 20.5, "PBE0-D3(BJ)": 19.6, "r²SCAN-D4": 17.8, "CCSD(T)": 20.1}, {"member": "Sc", "note": "[Sc(H₂O)₇]³⁺ + C₆H₄O₂²⁻ ⇌ [Sc(C₆H₄O₂)(H₂O)₄]⁺ + 3 H₂O.", "ωB97M-V": 21.1, "PBE0-D3(BJ)": 23.4, "r²SCAN-D4": 20.0, "CCSD(T)": 21.9}, {"member": "Ti", "note": "[Ti(H₂O)₆]³⁺ + C₆H₄O₂²⁻ ⇌ [Ti(C₆H₄O₂)(H₂O)₄]⁺ + 2 H₂O.", "ωB97M-V": 22.3, "PBE0-D3(BJ)": 21.7, "r²SCAN-D4": 21.3}, {"member": "V", "note": "[V(H₂O)₆]³⁺ + C₆H₄O₂²⁻ ⇌ [V(C₆H₄O₂)(H₂O)₄]⁺ + 2 H₂O.", "ωB97M-V": 23.6, "PBE0-D3(BJ)": 24.1, "r²SCAN-D4": 23.3}, {"member": "Cr", "note": "[Cr(H₂O)₆]³⁺ + C₆H₄O₂²⁻ ⇌ [Cr(C₆H₄O₂)(H₂O)₄]⁺ + 2 H₂O.", "ωB97M-V": 22.7, "PBE0-D3(BJ)": 22.1, "r²SCAN-D4": 20.8}, {"member": "Fe", "note": "[Fe(H₂O)₆]³⁺ + C₆H₄O₂²⁻ ⇌ [Fe(C₆H₄O₂)(H₂O)₄]⁺ + 2 H₂O. For a cluster of [Fe(C₆H₄O₂)(H₂O)₄]⁺: Its C₆H₄O₂ has a spin population of 0.8 in ωB97M-V, and so is largely a radical. The centre's oxidation state is only formal. Its record lists a doubt.", "ωB97M-V": 22.7, "PBE0-D3(BJ)": 24.5, "r²SCAN-D4": 24.4}, {"member": "Ga", "note": "[Ga(H₂O)₆]³⁺ + C₆H₄O₂²⁻ ⇌ [Ga(C₆H₄O₂)(H₂O)₄]⁺ + 2 H₂O.", "ωB97M-V": 22.2, "PBE0-D3(BJ)": 21.6, "r²SCAN-D4": 20.0, "CCSD(T)": 24.1}, {"member": "Y", "note": "[Y(H₂O)₈]³⁺ + C₆H₄O₂²⁻ ⇌ [Y(C₆H₄O₂)(H₂O)₆]⁺ + 2 H₂O.", "ωB97M-V": 17.3, "PBE0-D3(BJ)": 17.6, "r²SCAN-D4": 16.1}, {"member": "Mo", "note": "[Mo(H₂O)₆]³⁺ + C₆H₄O₂²⁻ ⇌ [Mo(C₆H₄O₂)(H₂O)₄]⁺ + 2 H₂O. Its record lists a doubt.", "ωB97M-V": 23.1, "PBE0-D3(BJ)": 23.3, "r²SCAN-D4": 21.4}, {"member": "Ru", "note": "[Ru(H₂O)₆]³⁺ + C₆H₄O₂²⁻ ⇌ [Ru(C₆H₄O₂)(H₂O)₄]⁺ + 2 H₂O.", "ωB97M-V": 22.8, "PBE0-D3(BJ)": 23.0, "r²SCAN-D4": 23.2}, {"member": "In", "note": "[In(H₂O)₆]³⁺ + C₆H₄O₂²⁻ ⇌ [In(C₆H₄O₂)(H₂O)₄]⁺ + 2 H₂O.", "ωB97M-V": 20.8, "PBE0-D3(BJ)": 20.3, "r²SCAN-D4": 18.9, "CCSD(T)": 22.3}, {"member": "La", "note": "[La(H₂O)₉]³⁺ + C₆H₄O₂²⁻ ⇌ [La(C₆H₄O₂)(H₂O)₆]⁺ + 3 H₂O.", "ωB97M-V": 11.8, "PBE0-D3(BJ)": 14.4, "r²SCAN-D4": 11.5}, {"member": "Ce", "note": "[Ce(H₂O)₈]³⁺ + C₆H₄O₂²⁻ ⇌ [Ce(C₆H₄O₂)(H₂O)₆]⁺ + 2 H₂O.", "ωB97M-V": 14.2, "PBE0-D3(BJ)": 14.4, "r²SCAN-D4": 13.9}, {"member": "Bi", "note": "[Bi(H₂O)₈]³⁺ + C₆H₄O₂²⁻ ⇌ [Bi(C₆H₄O₂)(H₂O)₃]⁺ + 5 H₂O.", "ωB97M-V": 22.4, "PBE0-D3(BJ)": 24.3, "r²SCAN-D4": 20.3, "CCSD(T)": 27.2}], "agreement": {"margin": 0.5, "all methods": {"on_each_member's_sign": {"agree": 14, "disagree": 0}, "on_each_pair's_order": {"agree": 59, "disagree": 7, "too_close_to_tell": 25}}, "PBE0-D3(BJ) against ωB97M-V": {"on_each_member's_sign": {"agree": 14, "disagree": 0}, "on_each_pair's_order": {"agree": 62, "disagree": 4, "too_close_to_tell": 25}, "mean_difference": 0.486, "mean_absolute_difference_as_percent_of_the_mean_size": 4.6, "mean_absolute_difference_in_changes_between_members_as_percent_of_their_mean_size": 37.0}, "r²SCAN-D4 against ωB97M-V": {"on_each_member's_sign": {"agree": 14, "disagree": 0}, "on_each_pair's_order": {"agree": 66, "disagree": 1, "too_close_to_tell": 24}, "mean_difference": -1.04, "mean_absolute_difference_as_percent_of_the_mean_size": 6.5, "mean_absolute_difference_in_changes_between_members_as_percent_of_their_mean_size": 37.4}, "CCSD(T) against ωB97M-V": {"on_each_member's_sign": {"agree": 5, "disagree": 0}, "on_each_pair's_order": {"agree": 7, "disagree": 0, "too_close_to_tell": 3}, "mean_difference": 1.72, "mean_absolute_difference_as_percent_of_the_mean_size": 8.8, "mean_absolute_difference_in_changes_between_members_as_percent_of_their_mean_size": 221.2}}}, {"quantity": "log₁₀ K of binding, with no outer waters", "methods_and_checks": ["Single points in def2-TZVPD and SMD water, with any CCSD(T) in a local approximation (DLPNO) and near its basis limit, on B3LYP-D4's structures and vibrations of the lowest forms that a learned potential proposed, at 25 °C. Each species' form was chosen by ωB97M-V, allowing for outer waters, and so needn't be its lowest without them, or in another method. Against 553 binding constants that were measured, or follow from measured constants, ωB97M-V's values with no outer waters were 9.3 powers of ten off on average (185% of their mean size), with a mean error of +9.3. The other methods' average misses were: PBE0-D3(BJ) 10.0, r²SCAN-D4 10.1, LC-ωPBE-D3(BJ) 10.4, CCSD(T) 9.1 (on 188). Between like-charged cases that differ only in the ion or the ligand, the 2741 changes were off by 121% of their measured mean size, and 93% of the 1754 of a power of ten or more had the right sign. Within one oxidation state, the 2708 changes were off by 120% of their measured mean size, and 93% of the 1736 of a power of ten or more had the right sign. The check of ωB97M-V, whose marks were 2 powers of ten, 50% and 85%, was missed."], "members": [{"member": "Al", "note": "[Al(H₂O)₆]³⁺ + C₆H₄O₂²⁻ ⇌ [Al(C₆H₄O₂)(H₂O)₄]⁺ + 2 H₂O.", "ωB97M-V": 41.8, "PBE0-D3(BJ)": 41.0, "r²SCAN-D4": 40.0, "LC-ωPBE-D3(BJ)": 42.4, "CCSD(T)": 41.4}, {"member": "Sc", "note": "[Sc(H₂O)₇]³⁺ + C₆H₄O₂²⁻ ⇌ [Sc(C₆H₄O₂)(H₂O)₄]⁺ + 3 H₂O.", "ωB97M-V": 38.7, "PBE0-D3(BJ)": 39.8, "r²SCAN-D4": 38.4, "LC-ωPBE-D3(BJ)": 40.6, "CCSD(T)": 39.6}, {"member": "Ti", "note": "[Ti(H₂O)₆]³⁺ + C₆H₄O₂²⁻ ⇌ [Ti(C₆H₄O₂)(H₂O)₄]⁺ + 2 H₂O.", "ωB97M-V": 41.7, "PBE0-D3(BJ)": 42.2, "r²SCAN-D4": 43.1, "LC-ωPBE-D3(BJ)": 42.3}, {"member": "V", "note": "[V(H₂O)₆]³⁺ + C₆H₄O₂²⁻ ⇌ [V(C₆H₄O₂)(H₂O)₄]⁺ + 2 H₂O.", "ωB97M-V": 45.0, "PBE0-D3(BJ)": 45.7, "r²SCAN-D4": 47.2, "LC-ωPBE-D3(BJ)": 45.8}, {"member": "Cr", "note": "[Cr(H₂O)₆]³⁺ + C₆H₄O₂²⁻ ⇌ [Cr(C₆H₄O₂)(H₂O)₄]⁺ + 2 H₂O.", "ωB97M-V": 46.1, "PBE0-D3(BJ)": 46.2, "r²SCAN-D4": 46.5, "LC-ωPBE-D3(BJ)": 47.2}, {"member": "Fe", "note": "[Fe(H₂O)₆]³⁺ + C₆H₄O₂²⁻ ⇌ [Fe(C₆H₄O₂)(H₂O)₄]⁺ + 2 H₂O. For [Fe(C₆H₄O₂)(H₂O)₄]⁺: Its C₆H₄O₂ has a spin population of 1.0 in ωB97M-V, and so is largely a radical. The centre's oxidation state is only formal. Its record lists a doubt.", "ωB97M-V": 52.9, "PBE0-D3(BJ)": 52.5, "r²SCAN-D4": 51.8, "LC-ωPBE-D3(BJ)": 55.9}, {"member": "Ga", "note": "[Ga(H₂O)₆]³⁺ + C₆H₄O₂²⁻ ⇌ [Ga(C₆H₄O₂)(H₂O)₄]⁺ + 2 H₂O.", "ωB97M-V": 43.7, "PBE0-D3(BJ)": 43.1, "r²SCAN-D4": 42.5, "LC-ωPBE-D3(BJ)": 44.4, "CCSD(T)": 45.7}, {"member": "Y", "note": "[Y(H₂O)₈]³⁺ + C₆H₄O₂²⁻ ⇌ [Y(C₆H₄O₂)(H₂O)₇]⁺ + H₂O.", "ωB97M-V": 23.9, "PBE0-D3(BJ)": 23.3, "r²SCAN-D4": 24.1, "LC-ωPBE-D3(BJ)": 23.2}, {"member": "Mo", "note": "[Mo(H₂O)₆]³⁺ + C₆H₄O₂²⁻ ⇌ [Mo(C₆H₄O₂)(H₂O)₄]⁺ + 2 H₂O. Its record lists a doubt.", "ωB97M-V": 41.1, "PBE0-D3(BJ)": 41.7, "r²SCAN-D4": 41.6, "LC-ωPBE-D3(BJ)": 41.6}, {"member": "Ru", "note": "[Ru(H₂O)₆]³⁺ + C₆H₄O₂²⁻ ⇌ [Ru(C₆H₄O₂)(H₂O)₄]⁺ + 2 H₂O.", "ωB97M-V": 46.6, "PBE0-D3(BJ)": 48.1, "r²SCAN-D4": 49.6, "LC-ωPBE-D3(BJ)": 46.1}, {"member": "In", "note": "[In(H₂O)₆]³⁺ + C₆H₄O₂²⁻ ⇌ [In(C₆H₄O₂)(H₂O)₄]⁺ + 2 H₂O.", "ωB97M-V": 38.8, "PBE0-D3(BJ)": 38.5, "r²SCAN-D4": 38.2, "LC-ωPBE-D3(BJ)": 39.2, "CCSD(T)": 40.3}, {"member": "La", "note": "[La(H₂O)₉]³⁺ + C₆H₄O₂²⁻ ⇌ [La(C₆H₄O₂)(H₂O)₇]⁺ + 2 H₂O.", "ωB97M-V": 19.9, "PBE0-D3(BJ)": 20.8, "r²SCAN-D4": 20.3, "LC-ωPBE-D3(BJ)": 20.5}, {"member": "Ce", "note": "[Ce(H₂O)₈]³⁺ + C₆H₄O₂²⁻ ⇌ [Ce(C₆H₄O₂)(H₂O)₇]⁺ + H₂O.", "ωB97M-V": 24.2, "PBE0-D3(BJ)": 24.1, "r²SCAN-D4": 25.1, "LC-ωPBE-D3(BJ)": 24.0}, {"member": "Bi", "note": "[Bi(H₂O)₈]³⁺ + C₆H₄O₂²⁻ ⇌ [Bi(C₆H₄O₂)(H₂O)₃]⁺ + 5 H₂O.", "ωB97M-V": 43.4, "PBE0-D3(BJ)": 43.2, "r²SCAN-D4": 40.8, "LC-ωPBE-D3(BJ)": 45.8, "CCSD(T)": 48.2}], "agreement": {"margin": 0.5, "all methods": {"on_each_member's_sign": {"agree": 14, "disagree": 0}, "on_each_pair's_order": {"agree": 77, "disagree": 8, "too_close_to_tell": 6}}, "PBE0-D3(BJ) against ωB97M-V": {"on_each_member's_sign": {"agree": 14, "disagree": 0}, "on_each_pair's_order": {"agree": 83, "disagree": 1, "too_close_to_tell": 7}, "mean_difference": 0.171, "mean_absolute_difference_as_percent_of_the_mean_size": 1.5, "mean_absolute_difference_in_changes_between_members_as_percent_of_their_mean_size": 8.1}, "r²SCAN-D4 against ωB97M-V": {"on_each_member's_sign": {"agree": 14, "disagree": 0}, "on_each_pair's_order": {"agree": 81, "disagree": 5, "too_close_to_tell": 5}, "mean_difference": 0.1, "mean_absolute_difference_as_percent_of_the_mean_size": 3.0, "mean_absolute_difference_in_changes_between_members_as_percent_of_their_mean_size": 17.0}, "LC-ωPBE-D3(BJ) against ωB97M-V": {"on_each_member's_sign": {"agree": 14, "disagree": 0}, "on_each_pair's_order": {"agree": 83, "disagree": 0, "too_close_to_tell": 8}, "mean_difference": 0.8, "mean_absolute_difference_as_percent_of_the_mean_size": 2.6, "mean_absolute_difference_in_changes_between_members_as_percent_of_their_mean_size": 11.1}, "CCSD(T) against ωB97M-V": {"on_each_member's_sign": {"agree": 5, "disagree": 0}, "on_each_pair's_order": {"agree": 8, "disagree": 0, "too_close_to_tell": 2}, "mean_difference": 1.76, "mean_absolute_difference_as_percent_of_the_mean_size": 4.7, "mean_absolute_difference_in_changes_between_members_as_percent_of_their_mean_size": 78.8}}}, {"quantity": "the product's shortest bond from the centre to that ligand, in Å", "methods_and_checks": ["B3LYP-D4 in C-PCM water, with no outer waters. Each species' form was chosen by ωB97M-V, allowing for outer waters, and so needn't be its lowest without them, or in another method."], "members": [{"member": "Al", "note": "In [Al(C₆H₄O₂)(H₂O)₄]⁺.", "B3LYP-D4": 1.826}, {"member": "Sc", "note": "In [Sc(C₆H₄O₂)(H₂O)₄]⁺.", "B3LYP-D4": 2.005}, {"member": "Ti", "note": "In [Ti(C₆H₄O₂)(H₂O)₄]⁺.", "B3LYP-D4": 1.96}, {"member": "V", "note": "In [V(C₆H₄O₂)(H₂O)₄]⁺.", "B3LYP-D4": 1.923}, {"member": "Cr", "note": "In [Cr(C₆H₄O₂)(H₂O)₄]⁺.", "B3LYP-D4": 1.899}, {"member": "Fe", "note": "In [Fe(C₆H₄O₂)(H₂O)₄]⁺. For [Fe(C₆H₄O₂)(H₂O)₄]⁺: Its C₆H₄O₂ has a spin population of 1.0 in ωB97M-V, and so is largely a radical. The centre's oxidation state is only formal.", "B3LYP-D4": 2.036}, {"member": "Ga", "note": "In [Ga(C₆H₄O₂)(H₂O)₄]⁺.", "B3LYP-D4": 1.907}, {"member": "Y", "note": "In [Y(C₆H₄O₂)(H₂O)₇]⁺.", "B3LYP-D4": 2.292}, {"member": "Mo", "note": "In [Mo(C₆H₄O₂)(H₂O)₄]⁺.", "B3LYP-D4": 2.033}, {"member": "Ru", "note": "In [Ru(C₆H₄O₂)(H₂O)₄]⁺.", "B3LYP-D4": 1.986}, {"member": "In", "note": "In [In(C₆H₄O₂)(H₂O)₄]⁺.", "B3LYP-D4": 2.106}, {"member": "La", "note": "In [La(C₆H₄O₂)(H₂O)₇]⁺.", "B3LYP-D4": 2.473}, {"member": "Ce", "note": "In [Ce(C₆H₄O₂)(H₂O)₇]⁺.", "B3LYP-D4": 2.397}, {"member": "Bi", "note": "In [Bi(C₆H₄O₂)(H₂O)₃]⁺.", "B3LYP-D4": 2.153}]}]}